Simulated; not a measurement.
{"property": "formation energy and charge levels of a defect in a 2D semiconductor or insulator", "host": "monolayer BiOCl (matlockite type)", "formula": "BiOCl", "defect": "P on a site of O", "symbol": "P_O", "series": ["Atoms on a site of O, in monolayer BiOCl, with what is put in changing", "Monolayers with P on the site of an anion, with the host changing"], "method": "Plane-wave PAW DFT in our DFT code, on a free-standing monolayer that repeats only in its plane, with no symmetry and no vibrations. r²SCAN+rVV10 made 85 rough relaxations in a cell of 54 sites at one k-point, from different sites, remade bonds, random moves and net spins, and from the lowest neutral shapes among 120 relaxations in the learned potential PET-MAD and in another. r²SCAN+rVV10 relaxed the lowest few at each charge in the main cell of 150 sites at Γ, and HSE06, which has no dispersion here, relaxed the lowest few of those, and each charge's shape at the next. r²SCAN+rVV10 also tried HSE06's lowest. rev-vdW-DF2 relaxed only r²SCAN+rVV10's lowest, or failing that HSE06's. Each of these three functionals has its own lattice, which is held. Forces were brought under 0.025 eV/Å. The charges from −2 to +2 were tried. The screened hybrid is a single point on HSE06's structure. It is r²SCAN with a share of exact exchange that follows the sheet's calculated screening, from 16% at short range to 100% at long range. Spin–orbit coupling is only in the values that name it, which are single points with any moment along the normal. Each listed charge's lowest state in the main cell was tested by our DFT code's search for lower electronic states. A charged cell is corrected to a lone defect by our own form of the dielectric-slab correction (after Komsa and others, Phys. Rev. X 4, 031044), with r²SCAN+rVV10's static polarisabilities and the far atoms' potentials.", "lab_check_and_known_error": "This kind missed its lab check for levels, sites and ionisation energies, and passed it for the type of doping. The levels were measured by tunnelling in Mo and W dichalcogenides on substrates, while these sheets are free, and are themselves uncertain by 0.1 to 0.35 eV. With spin–orbit shifts added, HSE06's one-electron levels missed 21 measured depths by 0.30 eV on average (14% of the gap, against a mark of 10%), mostly by being shallower, and ordered 87% of clearly different pairs rightly. Its charge transition levels missed 12 by 0.29 eV (15%), the screened hybrid's by 0.27 (14%), and both ordered only 55% rightly. HSE06 had the measured type of doping in 24 of 26 cases, and the site, shape or spin in 10 of 14, some of them measured on thicker crystals, and two hosts' ionisation energies missed by 3% on average. Before doubtful measurements were set aside those were 25 of 29, 10 of 15 and, for three hosts, 6%. No formation energy was checked against a measurement. In r²SCAN+rVV10, and mostly in Mo and W dichalcogenides, a cell about twice as large moved formation energies and levels by 0.02 eV on average (under 1% of the mean energy or gap), though a shallow carrier's can move by 0.2. In that functional VASP repeated 49 formation energies to 0.02 eV on average (0.7% of their mean size), and 99 levels to under 0.01 eV (0.3% of the gap). In 59 cases from across this kind, a search with three times the starts found an HSE06 state that was over 0.1 eV lower (4% of a typical gap) at 10 of 195 charges, by up to 0.85 eV, though at none in a Mo or W dichalcogenide.", "definitions": "A defect counts as named while its guests stay near their sites and no other atom leaves its own by most of a bond. Other defects of the same atoms, such as swaps, weren't searched in full. Charge transition levels are thermodynamic, between the lowest shapes and spins found at each charge, and include the weakly screened energy of charging a sheet in vacuum. Of the band gaps, only the screened hybrid's and G₀W₀'s have that energy too, so a level just beyond another method's edge (a negative depth) can be inside a free sheet's gap. The screened hybrid's depths can be a few tenths of an eV too large, as its gap is mostly wider than G₀W₀'s and lacks spin–orbit coupling. A substrate or a dielectric would narrow the gap, and make donors and acceptors shallower. A carrier spreads over the cell if its mean weight on the outer half of the atoms is over 60% of that on all. A charge that is only such a carrier isn't counted, and a method that doesn't hold a charge has no value for its levels. A defect that is positive at mid-gap acts as a donor, and one that is negative as an acceptor, while a neutral one may still be a deep trap. There two charges are given where a level lies within 0.1 eV, and a neutral defect's spread carrier counts as given up. The screening length is 2π times the in-plane polarisability. One-electron levels are Kohn–Sham eigenvalues above that method's valence band, aligned by the far atoms with no charge correction. They're among the ten bands on either side of the last filled one, less those that spread over the cell. Without spin or spin–orbit coupling each holds two electrons. HSE06's solid reservoirs have r²SCAN+rVV10's cells, which are scaled to its own minimum unless they hold layers, chains or molecules. In a limit that is rich in one of the host's elements, the monolayer sets the other's, and no further compound is considered. A method in which the monolayer is unstable against its elements has no such limits. Heights count from the bent sheet, and nearest atoms are in Å from the defect's middle, with z along the normal. Moments are Hirshfeld's. A small v is a vacancy.", "notes": ["The charge +3 wasn't tried, and may be stable too."], "host_values": {"lattice_constants_Å": {"HSE06": [3.855], "r²SCAN+rVV10": [3.851], "rev-vdW-DF2": [3.877]}, "bonds_in_HSE06_Å": {"Bi–O": [2.3], "Bi–Cl": [3.06]}, "band_gap_eV": {"HSE06": 3.77, "screened hybrid": 4.93, "r²SCAN+rVV10": 3.2, "rev-vdW-DF2": 2.75, "r²SCAN+rVV10 with spin–orbit coupling": 2.85, "G₀W₀ from r²SCAN, on HSE06's structure": 4.82}, "valence_band_from_the_vacuum_eV": {"HSE06": -8.18, "screened hybrid": -8.81, "r²SCAN+rVV10": -7.71, "rev-vdW-DF2": -7.66, "r²SCAN+rVV10 with spin–orbit coupling": -7.74}, "static_screening_length_in_r²SCAN+rVV10_Å": 226.0, "carriers_trapped_by_the_perfect_sheet": {"about": "In the same cells and methods, the sheet with no defect was searched for a pair of holes or of electrons that traps itself, from joined atoms and broken bonds, and in HSE06 for a single carrier, from a few distortions. A positive depth means that they are lower trapped than in the band, and a negative one that the state is metastable. No barrier to trapping was calculated, and none of this was checked against a measurement.", "states": [{"carriers": "two electrons", "structure_in_HSE06": "Of the host's atoms, these have drawn together: Bi–Bi from 3.86 to 3.00 Å. Of the host's atoms, these have drawn apart: Bi–O from 2.30 to 2.90 Å and Bi–O from 2.30 to 2.91 Å.", "transition": "(0/-2)", "below_the_conduction_band_eV": {"HSE06": -0.48, "screened hybrid": 0.02, "r²SCAN+rVV10": -0.71}}, {"carriers": "a hole", "structure_in_HSE06": "No bond is made or broken. The largest moment is 0.16 μB, on Bi.", "transition": "(+1/0)", "above_the_valence_band_eV": {"HSE06": -0.05, "screened hybrid": 0.51}}, {"carriers": "two holes", "structure_in_HSE06": "One O lies 1.30 Å sideways from a site of O, with 1 O at 1.45 Å and 2 Bi at 2.29 Å. From it, that site's other neighbours are 3 O at 3.00 (×2) and 3.87 Å and 2 Bi at 3.45 Å.", "transition": "(+2/0)", "above_the_valence_band_eV": {"HSE06": 0.07, "screened hybrid": 0.5, "r²SCAN+rVV10": -0.53}}]}, "formation_energy_eV_per_formula_unit": {"HSE06": -3.67, "r²SCAN+rVV10": -4.31, "rev-vdW-DF2": -4.11}}, "formation_energy_when_neutral_eV": {"from black P and O₂ gas": {"HSE06": 5.7, "r²SCAN+rVV10": 6.22, "rev-vdW-DF2": 5.91}}, "charge_with_the_Fermi_level_at_mid_gap": {"HSE06": "+2", "screened hybrid": "+2", "r²SCAN+rVV10": "+2", "rev-vdW-DF2": "+2"}, "charges_stable_within_the_gap": {"HSE06": [2, 1, -1], "screened hybrid": [2, 1, -1, -2]}, "charge_transition_levels": [{"transition": "(+2/+1)", "from_the_vacuum_eV": {"HSE06": -6.08, "screened hybrid": -6.06, "r²SCAN+rVV10": -5.96, "rev-vdW-DF2": -6.1, "r²SCAN+rVV10 with spin–orbit coupling": -6.14}, "above_the_valence_band_eV": {"HSE06": 2.1, "screened hybrid": 2.75, "r²SCAN+rVV10": 1.75, "rev-vdW-DF2": 1.56, "r²SCAN+rVV10 with spin–orbit coupling": 1.59}, "below_the_conduction_band_eV": {"HSE06": 1.67, "screened hybrid": 2.18, "r²SCAN+rVV10": 1.45, "rev-vdW-DF2": 1.19, "r²SCAN+rVV10 with spin–orbit coupling": 1.25}}, {"transition": "(+1/0)", "from_the_vacuum_eV": {"HSE06": -4.87, "screened hybrid": -5.13, "r²SCAN+rVV10": -5.16, "rev-vdW-DF2": -5.23, "r²SCAN+rVV10 with spin–orbit coupling": -5.04}, "above_the_valence_band_eV": {"HSE06": 3.31, "screened hybrid": 3.68, "r²SCAN+rVV10": 2.55, "rev-vdW-DF2": 2.43, "r²SCAN+rVV10 with spin–orbit coupling": 2.7}, "below_the_conduction_band_eV": {"HSE06": 0.46, "screened hybrid": 1.25, "r²SCAN+rVV10": 0.64, "rev-vdW-DF2": 0.32, "r²SCAN+rVV10 with spin–orbit coupling": 0.15}, "notes_on_the_results": {"caution": ["In HSE06 the charge 0 is never the lowest (negative U)."]}}, {"transition": "(0/-1)", "from_the_vacuum_eV": {"HSE06": -6.63, "screened hybrid": -6.64, "r²SCAN+rVV10": -6.48, "rev-vdW-DF2": -6.51, "r²SCAN+rVV10 with spin–orbit coupling": -6.66}, "above_the_valence_band_eV": {"HSE06": 1.55, "screened hybrid": 2.16, "r²SCAN+rVV10": 1.23, "rev-vdW-DF2": 1.15, "r²SCAN+rVV10 with spin–orbit coupling": 1.08}, "below_the_conduction_band_eV": {"HSE06": 2.22, "screened hybrid": 2.77, "r²SCAN+rVV10": 1.96, "rev-vdW-DF2": 1.6, "r²SCAN+rVV10 with spin–orbit coupling": 1.77}, "notes_on_the_results": {"caution": ["In HSE06 the charge 0 is never the lowest (negative U)."]}}, {"transition": "(-1/-2)", "from_the_vacuum_eV": {"HSE06": -4.16, "screened hybrid": -4.18, "r²SCAN+rVV10": -4.01, "rev-vdW-DF2": -4.05, "r²SCAN+rVV10 with spin–orbit coupling": -4.42}, "above_the_valence_band_eV": {"HSE06": 4.02, "screened hybrid": 4.63, "r²SCAN+rVV10": 3.7, "rev-vdW-DF2": 3.61, "r²SCAN+rVV10 with spin–orbit coupling": 3.31}, "below_the_conduction_band_eV": {"HSE06": -0.25, "screened hybrid": 0.3, "r²SCAN+rVV10": -0.5, "rev-vdW-DF2": -0.86, "r²SCAN+rVV10 with spin–orbit coupling": -0.47}}, {"transition": "(+1/-1)", "from_the_vacuum_eV": {"HSE06": -5.75, "screened hybrid": -5.88, "r²SCAN+rVV10": -5.82, "rev-vdW-DF2": -5.87, "r²SCAN+rVV10 with spin–orbit coupling": -5.85}, "above_the_valence_band_eV": {"HSE06": 2.43, "screened hybrid": 2.92, "r²SCAN+rVV10": 1.89, "rev-vdW-DF2": 1.79, "r²SCAN+rVV10 with spin–orbit coupling": 1.89}, "below_the_conduction_band_eV": {"HSE06": 1.34, "screened hybrid": 2.01, "r²SCAN+rVV10": 1.3, "rev-vdW-DF2": 0.96, "r²SCAN+rVV10 with spin–orbit coupling": 0.96}}], "agreement_of_the_methods": "HSE06, r²SCAN+rVV10 and rev-vdW-DF2 agree on the sign of the formation energy from the elements, and span 0.52 eV, or 8% of the largest. HSE06, screened hybrid, r²SCAN+rVV10 and rev-vdW-DF2 agree on its charge at mid-gap. From the vacuum, the 4 functionals' (+2/+1) levels span 0.14 eV, or 4% of HSE06's gap. From the vacuum, the 4 functionals' (+1/0) levels span 0.36 eV, or 10% of HSE06's gap. From the vacuum, the 4 functionals' (0/-1) levels span 0.16 eV, or 4% of HSE06's gap. From the vacuum, the 4 functionals' (-1/-2) levels span 0.17 eV, or 5% of HSE06's gap. From the vacuum, the 4 functionals' (+1/-1) levels span 0.13 eV, or 3% of HSE06's gap.", "states": [{"charge": 2, "method": "HSE06", "net_spin_μB": 1, "structure": "One Bi lies 1.99 Å outwards and 0.18 Å sideways from a site of Bi, with 1 P at 2.65 Å and 4 Cl at 2.67, 2.69, 2.73 and 2.84 Å. From it, that site's other neighbours are 3 O at 3.51, 4.05 and 4.11 Å. One P lies 0.56 Å inwards and 0.90 Å sideways from a site of Bi, with 1 O at 1.59 Å and 1 Bi at 2.65 Å. A site of O is empty, and around it Bi–O is 2.20, 2.24, 2.26, 2.34 and 2.46 (×2) Å, against 2.30 Å in the perfect sheet. Those two sites are 2.30 Å apart. Of the host's atoms, these have drawn together: Bi–Cl from 3.06 to 2.66 Å. Of the host's atoms, these have drawn apart: Bi–O from 2.30 to 2.80 Å.", "largest_moments_μB": ["P 0.57", "O 0.10", "Bi 0.08", "O 0.05", "Cl 0.05"], "Bader_charges_e": ["Bi +1.46", "P +0.66"], "one_electron_levels_in_the_gap_eV": {"HSE06": ["0.52: up, filled, 33% on P, 29% on Bi, 20% on O, 19% on Cl", "1.66: up, filled, 50% on P, 24% on O, 14% on Cl, 11% on Bi", "0.67: down, filled, 33% on P, 30% on Bi, 19% on O, 18% on Cl", "3.53: down, empty, 40% on P, 25% on Bi, 19% on O, 16% on Cl"], "r²SCAN+rVV10 with spin–orbit coupling": ["0.29: filled", "0.40: filled", "1.51: filled", "2.60: empty"]}, "charge_correction_eV": 2.31, "nearest_atoms": ["Bi 0.10 -0.35 3.26", "P -0.10 0.35 0.71", "O -1.50 -0.16 0.14", "Bi 0.20 3.47 1.30", "O 0.23 -2.57 -0.12", "Bi 2.33 1.31 -1.37", "O 2.39 -0.52 -0.15", "O 2.05 3.30 0.04", "Cl -1.87 1.46 3.25", "O -1.71 3.30 -0.04", "Bi -2.00 1.60 -1.50", "Cl -1.70 -2.30 2.79", "Cl 2.11 1.45 2.87", "Cl 2.06 -2.33 2.74", "Cl 0.16 3.37 -2.62", "Cl 0.28 -0.53 -2.63", "Bi 2.10 -2.39 -1.26", "Bi -1.59 -2.55 -1.32", "Bi -3.78 -0.49 1.27", "Bi 0.26 -4.32 1.20", "O -3.69 1.46 -0.09", "O 0.18 5.29 0.04", "Bi 4.09 -0.55 1.20", "O 4.10 1.47 -0.03", "O -3.60 -2.32 0.02", "Bi 2.12 5.23 -1.24", "Bi 4.09 3.37 1.23", "O -1.74 -4.35 -0.03", "Bi -1.70 5.34 -1.26", "O 2.18 -4.38 0.02"]}, {"charge": 1, "method": "HSE06", "net_spin_μB": 0, "structure": "One Bi lies 1.86 Å outwards and 0.23 Å sideways from a site of Bi, with 1 P at 2.65 Å and 4 Cl at 2.69 (×2), 2.71 and 2.83 Å. From it, that site's other neighbours are 3 O at 3.45, 4.04 and 4.07 Å. One P lies 0.66 Å along the normal and 0.70 Å sideways from a site of O, with 1 O at 1.61 Å and 3 Bi at 2.65, 2.72 and 2.80 Å. From it, that site's other neighbours are 3 O at 2.94, 3.21 and 3.27 Å and 1 Bi at 3.20 Å. Those two sites are 2.30 Å apart. Of the host's atoms, these have drawn apart: Bi–O from 2.30 to 2.84 Å, Bi–O from 2.30 to 3.16 Å, O–O from 2.73 to 3.24 Å and O–O from 2.73 to 3.37 Å.", "Bader_charges_e": ["Bi +1.47", "P +0.43"], "one_electron_levels_in_the_gap_eV": {"HSE06": ["0.43: filled, 32% on Bi, 25% on Cl, 22% on P, 20% on O", "1.50: filled, 36% on P, 26% on Bi, 23% on O, 14% on Cl"], "r²SCAN+rVV10 with spin–orbit coupling": ["0.19 (×2): filled", "1.30 (×2): filled", "2.83 (×2): empty"]}, "charge_correction_eV": 0.62, "nearest_atoms": ["Bi 0.03 -0.26 3.12", "P -0.09 0.75 0.68", "O -1.47 0.21 0.06", "Bi 1.95 1.20 -1.19", "Bi -0.04 3.38 1.42", "O 0.12 -2.61 -0.20", "O 1.86 3.33 0.16", "Cl -1.98 1.50 3.31", "Cl -1.78 -2.20 2.65", "O 2.33 -0.69 -0.17", "O -1.88 3.33 -0.01", "Cl 2.03 1.57 3.00", "Bi -2.21 1.63 -1.54", "Cl 1.92 -2.33 2.74", "Cl 0.05 3.36 -2.58", "Cl 0.19 -0.52 -2.67", "Bi 2.04 -2.48 -1.30", "Bi -1.68 -2.59 -1.40", "Bi 0.13 -4.33 1.16", "O 3.90 1.44 0.07", "O 0.00 5.33 0.05", "Bi 3.98 -0.61 1.21", "O -3.88 1.50 -0.14", "Bi -3.95 -0.47 1.23", "Bi 1.92 5.17 -1.17", "O -3.72 -2.28 -0.02", "Bi 3.90 3.34 1.29", "Bi -1.84 5.34 -1.22", "O -1.88 -4.35 -0.08", "O 2.06 -4.40 0.01"], "next_states_found": [{"higher_by_eV": {"HSE06": 1.14}, "net_spin_μB": 0, "structure": "One P lies 0.60 Å along the normal and 0.58 Å sideways from a site of O, with 1 Cl at 2.13 Å and 3 Bi at 2.63 and 2.65 (×2) Å. From it, that site's other neighbours are 4 O at 2.75 (×2), 3.22 and 3.32 Å and 1 Bi at 3.25 Å. Of the host's atoms, these have drawn together: Bi–Cl from 3.06 to 2.67 Å. Of the host's atoms, these have drawn apart: Bi–O from 2.30 to 2.90 Å and Bi–O from 2.30 to 3.35 Å."}]}, {"charge": 0, "method": "HSE06", "net_spin_μB": 1, "structure": "One P lies 0.16 Å along the normal and 0.28 Å sideways from a site of O, with 4 Bi at 2.60 (×3) and 2.77 Å. From it, that site's other neighbours are 4 O at 2.83 (×2), 3.02 and 3.10 Å. Of the host's atoms, these have drawn apart: Bi–O from 2.30 to 3.04 Å and Bi–O from 2.30 to 3.18 Å.", "largest_moments_μB": ["P 0.45", "Bi 0.16", "Cl 0.13", "Cl 0.06"], "Bader_charges_e": ["P -0.52"], "one_electron_levels_in_the_gap_eV": {"HSE06": ["0.61: up, filled, 31% on Cl, 31% on P, 24% on Bi, 14% on O", "0.72: up, filled, 33% on P, 26% on Cl, 24% on Bi, 18% on O", "0.90: up, filled, 38% on P, 34% on Cl, 18% on Bi, 9% on O", "0.72: down, filled, 32% on P, 30% on Cl, 25% on Bi, 13% on O", "0.85: down, filled, 33% on P, 25% on Bi, 24% on Cl, 18% on O", "2.33: down, empty, 39% on P, 27% on Cl, 25% on Bi, 9% on O"], "r²SCAN+rVV10 with spin–orbit coupling": ["0.45: filled", "0.53: filled", "0.56: filled", "0.64 (×2): filled", "1.47: empty"]}, "nearest_atoms": ["P 0.00 0.00 -0.18", "Bi 0.24 -2.38 1.23", "Bi -2.09 -0.56 -1.61", "Bi -0.17 1.89 1.60", "Bi 2.28 -0.21 -1.44", "O -1.94 1.98 0.29", "O 2.29 1.67 -0.17", "O 2.08 -2.30 -0.06", "O -1.99 -2.28 -0.21", "Cl 0.11 1.66 -2.56", "Cl 2.01 -0.35 2.57", "Cl -1.88 -0.17 2.66", "Cl -0.06 -2.24 -2.78", "O 0.15 3.61 0.10", "O -3.78 -0.23 -0.08", "O 0.08 -4.15 -0.07", "O 4.02 -0.33 -0.04", "Bi -1.87 3.61 -1.13", "Bi 2.03 3.59 -1.20", "Bi -3.85 1.67 1.27", "Bi -3.77 -2.21 1.15", "Bi 3.96 1.66 1.21", "Bi 3.99 -2.21 1.20", "Bi 2.07 -4.18 -1.31", "Bi -1.87 -4.22 -1.33"], "next_states_found": [{"higher_by_eV": {"HSE06": 0.02}, "net_spin_μB": 1, "structure": "One Bi lies 1.62 Å outwards and 0.22 Å sideways from a site of Bi, with 4 Cl at 2.69 (×2), 2.76 and 2.89 Å and 1 P at 2.72 Å. From it, that site's other neighbours are 3 O at 3.27, 3.83 and 3.85 Å. One P lies 0.37 Å along the normal and 0.88 Å sideways from a site of O, with 1 O at 1.69 Å and 4 Bi at 2.69, 2.72, 2.77 and 2.95 Å. From it, that site's other neighbours are 3 O at 3.08, 3.23 and 3.44 Å. Those two sites are 2.30 Å apart. Of the host's atoms, these have drawn apart: Bi–Cl from 3.06 to 3.52 Å."}]}, {"charge": -1, "method": "HSE06", "net_spin_μB": 0, "structure": "One P lies on a site of O, with 4 Bi at 2.58 Å. From it, that site's other neighbours are 4 O at 2.96 Å. Of the host's atoms, these have drawn apart: Bi–O from 2.30 to 2.92 Å (×2) and Bi–O from 2.30 to 2.93 Å (×2).", "Bader_charges_e": ["P -0.74"], "one_electron_levels_in_the_gap_eV": {"HSE06": ["0.77 (×3): filled, 33% on P, 27% on Cl, 26% on Bi, 14% on O"], "r²SCAN+rVV10 with spin–orbit coupling": ["0.55 (×4): filled", "0.58 (×2): filled"]}, "charge_correction_eV": 0.53, "nearest_atoms": ["P 0.00 0.00 0.00", "Bi 2.09 0.23 -1.49", "Bi -0.23 2.09 1.49", "Bi 0.23 -2.09 1.50", "Bi -2.09 -0.22 -1.49", "O -2.17 -2.00 -0.18", "O 2.01 -2.17 0.19", "O 2.17 2.01 -0.18", "O -2.00 2.17 0.18", "Cl 0.16 1.98 -2.73", "Cl -0.16 -1.98 -2.73", "Cl -1.98 0.16 2.74", "Cl 1.98 -0.15 2.74", "O -0.05 -3.87 0.03", "O 3.88 -0.05 -0.03", "O -3.88 0.06 -0.03", "O 0.05 3.88 0.03", "Bi 1.95 -3.88 -1.18", "Bi -3.88 -1.94 1.18", "Bi 3.88 1.95 1.18", "Bi -1.95 3.88 -1.18", "Bi -1.94 -3.91 -1.25", "Bi 1.94 3.92 -1.25", "Bi 3.92 -1.94 1.26", "Bi -3.91 1.94 1.25"], "next_states_found": [{"higher_by_eV": {"HSE06": 0.32}, "net_spin_μB": 0, "structure": "One Bi lies 1.46 Å outwards and 0.32 Å sideways from a site of Bi, with 1 P at 2.61 Å and 4 Cl at 2.65 (×2) and 2.88 (×2) Å. From it, that site's other neighbours are 3 O at 3.73 (×2) and 3.80 Å. One P lies 0.44 Å along the normal and 0.29 Å sideways from a site of O, with 4 Bi at 2.62 (×2) and 2.64 (×2) Å. From it, that site's other neighbours are 4 O at 2.94 (×2) and 3.05 (×2) Å. Those two sites are 2.30 Å apart. Of the host's atoms, these have drawn apart: Bi–Cl from 3.06 to 3.53 Å (×2)."}]}, {"charge": -2, "method": "HSE06", "net_spin_μB": 1, "structure": "One Bi lies 1.37 Å outwards and 0.27 Å sideways from a site of Bi, with 1 P at 2.60 Å and 2 Cl at 2.67 and 2.93 Å. From it, that site's other neighbours are 2 Cl at 3.16 and 3.27 Å and 3 O at 3.52, 3.65 and 3.74 Å. One P lies 0.48 Å along the normal and 0.24 Å sideways from a site of O, with 4 Bi at 2.58, 2.60 and 2.62 (×2) Å. From it, that site's other neighbours are 4 O at 2.95, 3.00 and 3.04 (×2) Å. Those two sites are 2.30 Å apart. Of the host's atoms, these have drawn apart: Bi–Cl from 3.06 to 3.59 Å.", "largest_moments_μB": ["Bi 0.68", "Cl 0.06", "Cl 0.06"], "Bader_charges_e": ["Bi +1.05", "P -0.75"], "one_electron_levels_in_the_gap_eV": {"HSE06": ["0.18: up, filled, 33% on Cl, 31% on Bi, 19% on P, 17% on O", "0.79: up, filled, 35% on P, 25% on Bi, 22% on Cl, 19% on O", "0.85: up, filled, 37% on P, 26% on Bi, 19% on Cl, 19% on O", "2.42: up, filled, 63% on Bi, 26% on Cl, 7% on O, 5% on P", "0.28: down, filled, 32% on Cl, 31% on Bi, 24% on P, 14% on O", "0.82: down, filled, 36% on P, 24% on Bi, 20% on Cl, 20% on O", "0.87: down, filled, 37% on P, 26% on Bi, 19% on Cl, 18% on O"], "r²SCAN+rVV10 with spin–orbit coupling": ["0.09: filled", "0.13: filled", "0.63 (×2): filled", "0.69 (×2): filled", "1.98: filled", "2.67: empty"]}, "charge_correction_eV": 2.17, "nearest_atoms": ["Bi -0.10 -0.74 2.67", "P 0.10 0.74 0.55", "Bi -1.91 0.87 -1.13", "Bi 2.08 0.87 -1.17", "O 0.05 -3.04 -0.15", "Bi 0.15 3.13 1.52", "O -2.17 -1.09 -0.15", "O 2.31 -1.06 -0.16", "Cl -2.12 0.92 3.20", "O -1.88 3.03 0.19", "O 2.04 3.08 0.22", "Cl 1.98 -2.81 2.71", "Cl 0.07 2.92 -2.48", "Cl -2.14 -3.15 2.86", "Cl 2.38 1.35 3.05", "Cl 0.08 -0.96 -2.63", "Bi 1.96 -2.89 -1.26", "Bi -1.84 -2.90 -1.26", "Bi 0.05 -4.75 1.19", "O -3.79 1.02 0.11", "O 3.94 1.05 0.09", "Bi 3.96 -1.01 1.22", "Bi -3.83 -1.06 1.23", "O 0.08 4.91 0.09", "Bi -1.83 4.78 -1.14", "Bi 2.02 4.83 -1.15", "Bi 3.94 2.92 1.37", "O 2.04 -4.83 0.02", "O -1.92 -4.84 0.02", "Bi -3.81 2.95 1.31"], "next_states_found": [{"higher_by_eV": {"HSE06": 0.16}, "net_spin_μB": 1, "structure": "One P lies 0.15 Å along the normal and 0.06 Å sideways from a site of O, with 4 Bi at 2.54, 2.56, 2.58 and 2.60 Å. From it, that site's other neighbours are 4 O at 2.93, 2.97, 3.00 and 3.03 Å. Of the host's atoms, these have drawn apart: Bi–O from 2.30 to 2.78 Å, Bi–O from 2.30 to 2.89 Å, Bi–O from 2.30 to 2.90 Å, Bi–O from 2.30 to 2.95 Å and Bi–O from 2.30 to 3.33 Å."}]}], "lowest_neutral_shapes_of_the_search": [{"method": "r²SCAN+rVV10, roughly, in the small cell", "above_the_lowest_eV": 0.0, "net_spin_μB": 1, "structure": "One P lies 0.16 Å along the normal and 0.29 Å sideways from a site of O, with 4 Bi at 2.57, 2.59 (×2) and 2.74 Å. From it, that site's other neighbours are 4 O at 2.76 (×2), 2.94 and 3.06 Å. Of the host's atoms, these have drawn apart: Bi–O from 2.30 to 2.91 Å and Bi–O from 2.30 to 3.15 Å."}, {"method": "r²SCAN+rVV10, roughly, in the small cell", "above_the_lowest_eV": 0.18, "net_spin_μB": 1, "structure": "One Bi lies 1.57 Å outwards and 0.22 Å sideways from a site of Bi, with 1 P at 2.68 Å and 4 Cl at 2.70 (×2), 2.76 and 2.88 Å. From it, that site's other neighbours are 3 O at 3.26 and 3.75 (×2) Å. One P lies 0.37 Å along the normal and 0.88 Å sideways from a site of O, with 1 O at 1.74 Å and 4 Bi at 2.69 (×2), 2.79 and 2.93 Å. From it, that site's other neighbours are 3 O at 3.01, 3.19 and 3.47 Å. Those two sites are 2.31 Å apart."}, {"method": "r²SCAN+rVV10, roughly, in the small cell", "above_the_lowest_eV": 0.27, "net_spin_μB": 1, "structure": "One Bi lies 1.59 Å outwards and 0.29 Å sideways from a site of Bi, with 1 P at 2.61 Å and 4 Cl at 2.69 (×2), 2.78 and 2.83 Å. From it, that site's other neighbours are 3 O at 3.59, 3.82 and 3.84 Å. One P lies 0.49 Å along the normal and 0.54 Å sideways from a site of O, with 4 Bi at 2.61, 2.73, 2.75 and 2.80 Å. From it, that site's other neighbours are 4 O at 2.48, 2.88 and 3.16 (×2) Å. Those two sites are 2.31 Å apart."}], "run_times": ["r²SCAN+rVV10 single point in our DFT code (54 atoms): 20 s on 4 vCPUs (AMD EPYC).", "r²SCAN+rVV10 rough relaxations of the search, up to eight in turn, in our DFT code, 17 runs (54 atoms): 132 to 1,412 s each on 4 vCPUs (AMD EPYC 9755).", "relaxations with a learned potential, and not DFT (54 atoms): 6 s on one shared H100.", "relaxations with the learned potential PET-MAD, and not DFT (54 atoms): 187 s on 16 vCPUs (Intel Xeon).", "r²SCAN+rVV10 single point in our DFT code, 7 runs (150 atoms): 66 to 263 s each on 16 vCPUs (AMD EPYC, AMD EPYC 9755).", "r²SCAN+rVV10 relaxation in our DFT code, 16 runs (150 atoms): 175 to 1,210 s each on 16 vCPUs (AMD EPYC 9755, Intel Xeon 6975P-C, Intel Xeon Platinum 8259CL).", "HSE06 single point in our DFT code (150 atoms): 15 s on one H200.", "HSE06 relaxation in our DFT code, 17 runs (150 atoms): 18 to 68 s each on one H100.", "HSE06 search for a lower electronic state in our DFT code, 6 runs (150 atoms): 46 to 54 s each on one H100.", "r²SCAN+rVV10 search for a lower electronic state in our DFT code, 6 runs (150 atoms): 341 to 660 s each on 16 vCPUs (AMD EPYC 9755, Intel Xeon 6975P-C, Intel Xeon Platinum 8259CL).", "screened hybrid single point in our DFT code (150 atoms): 45 s on one H200.", "screened hybrid single point with a search for a lower electronic state in our DFT code, 5 runs (150 atoms): 58 to 151 s each on one H100.", "rev-vdW-DF2 single point in our DFT code (150 atoms): 45 s on 16 vCPUs (AMD EPYC).", "rev-vdW-DF2 relaxation with a search for a lower electronic state in our DFT code, 5 runs (150 atoms): 246 to 542 s each on 16 vCPUs (AMD EPYC 9755, Intel Xeon 6975P-C).", "r²SCAN+rVV10 spin–orbit single point in our DFT code (150 atoms): 15 s on one H200.", "r²SCAN+rVV10 spin–orbit single point with a search for a lower electronic state in our DFT code, 5 runs (150 atoms): 15 to 45 s each on one H100."]}